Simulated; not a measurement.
{"property": "binding of a point defect to a dislocation", "host": "SiC", "host_structure": "zinc-blende", "dislocation": "90° Shockley partial", "burgers_vector": "1/6⟨112⟩, 1.78 Å long", "line": "⟨110⟩", "glide_plane": "{111}", "core": "Si core", "form": "glide set, with the double-period reconstruction", "defect": "Al in place of Si", "series": ["Substitutes for Si, and its vacancy, at the 90° Shockley partial (Si core; double period) in 3C-SiC, by defect", "Al in place of Si at the dislocations of 3C-SiC, by dislocation"], "definition": "The defect's energy in the perfect crystal less that at its best place found at the core, each over the same cell without it, so that a positive value means attraction. The defect is defined by the atoms added and removed, and may take any shape. The main value has the Fermi level at the middle of each method's own gap, and on each side the charge that HSE06 makes stable there, among those found. The cores' own bands keep their filling.", "cell": "A periodic cell of 576 atoms, 12.3 Å long along the line, has two straight dislocations of opposite sign, joined by a ribbon of intrinsic stacking fault. Each lies 15 Å from the nearest other, and the cell was strained to cancel its mean stress, except along the line. The two cores are chemically unlike. One dislocation takes the defect.", "method": "Plane-wave PAW DFT in our DFT code, at 0 K, with no vibrations or spin–orbit coupling. Every run has a cutoff of 330 eV (the middle of its fade, and below the program's default for many elements) and Gaussian smearing of 0.01 eV. r²SCAN relaxed the structures, at its own lattice. The values in HSE06 and a dielectric-dependent r²SCAN hybrid (15.3% exact exchange, which is 1/ε∞ in r²SCAN) are single points on those. Each supercell's energy follows our DFT code's search for lower electronic states, magnetic ones included. The reference is a perfect supercell of 576 atoms with the same length along the line. Forces are under 0.02 eV/Å, at the k-point (¼, ¼, ¼). Charged cells have Kumagai and Oba's correction, with r²SCAN's static permittivity (a mean of 9.8), and the two cells are aligned by the potential at the atoms farthest from the cores. A charge counts only where our own test finds its carriers bound to the defect, and not spread through the cell or along a core. A carrier that only a hybrid's own relaxation would trap is missed.", "search": "At the core the learned potential PET-MAD made 64 relaxations, from unlike sites and from random leaps. At each charge of the main search another learned potential relaxed 44 starts. DFT relaxed 24 structures: the lowest of those and some sites picked for their strain or bonding, and at other charges its own lowest and some with a bond opened. The perfect crystal was searched likewise, with 3 in DFT.", "known_errors": "This kind of calculation missed its small check against measurements. In Si, r²SCAN binds neutral O 44% and neutral B 90% more strongly than measured, and neutral Au 53% more weakly, though measurements average over sites. A weaker check of sites, mostly against images of nitride alloys, passed with 9 of 10: in eight cases in GaN, AlN and diamond (four from one experiment) r²SCAN puts the solute on the observed side of the core, as its size alone would, and in GaN it picks the dislocation that gathers more Al, but not the one that gathers more Mg. Binding energies in other hosts, and the charge levels, are unchecked. In 15 repeats, a cell with 1.8 times the atoms changed r²SCAN's binding by 0.025 eV (3%) on average, and by up to 0.08 eV (20%) for a charged dopant in GaAs. In 5, a longer line changed it by 0.016 eV (1%) on average. In 29 random cases, two searches from different seeds, one twice as wide and neither with exchanges of atoms, gave main values within 0.05 eV in 25. For a vacancy and an interstitial in SiC they differed by 0.6 and 0.7 eV (19 and 66%). In 6 cases the energy at some charge differed by over 0.1 eV, so the other charges and the levels are less sure. On 67 bindings in 14 semiconductors, r²SCAN in VASP differed by 0.024 eV (2%) on average, and at most by 0.18 eV (43%), for Cu in InP. That leaves out five in which VASP ended in another spin state, and those in which it gave no value. In 58 tests of r²SCAN, PBEsol and RPBE on small cells, these settings gave forces within 0.5% of those at 600 eV with the default cores.", "charge": {"at_the_core": 1, "in_the_perfect_crystal": -1}, "binding_energy_eV": {"r²SCAN": 0.66, "HSE06": 0.93, "dielectric-dependent r²SCAN hybrid": 0.78}, "agreement": "All find attraction. They span 0.27 eV, or 34% of their mean size.", "by_charge": {"+3": {"r²SCAN at the core": "3 C at 1.89–1.94 Å, 0.0 μB, but not stable while the clean core is neutral, so the core itself may hold these carriers", "r²SCAN in the perfect crystal": "not calculated"}, "+2": {"r²SCAN at the core": "3 C at 1.90–1.93 Å, 1.0 μB, but not stable while the clean core is neutral, so the core itself may hold these carriers", "r²SCAN in the perfect crystal": "not calculated"}, "+1": {"r²SCAN at the core": "3 C at 1.90–1.93 Å, 0.0 μB", "r²SCAN in the perfect crystal": "leaves holes in a band"}, "0": {"r²SCAN at the core": "3 C at 1.93–1.96 Å, 1.0 μB", "r²SCAN in the perfect crystal": "leaves holes in a band"}, "−1": {"r²SCAN at the core": "4 C at 2.01–2.05 Å, 0.0 μB", "r²SCAN in the perfect crystal": "4 C at 1.97–1.98 Å, 0.0 μB", "binding_eV": {"r²SCAN": 0.59, "HSE06": 0.61}}}, "charge_levels": {"about": "Transitions between the charges that count, in eV above the perfect crystal's valence edge, so with no shallow, hydrogen-like ones. HSE06 has only the charges that r²SCAN makes stable in or near its gap, at the core or in the crystal. The core's are given only within the window in which the clean core stays neutral, as judged by the clean array's bands and by opening a bond to trap two carriers.", "r²SCAN": {"crystal's_gap": 1.72, "in_the_perfect_crystal": "none found", "window": [0.52, 1.72], "at_the_core": {"+1/−1": 0.9}, "binding_eV_with_the_Fermi_level_at_the_window's_ends": [1.35, 0.59]}, "HSE06": {"crystal's_gap": 2.23, "in_the_perfect_crystal": "none found", "window": [0.64, 2.23], "at_the_core": {"+1/−1": 1.28}, "binding_eV_with_the_Fermi_level_at_the_window's_ends": [1.88, 0.61]}}, "by_place": {"about": "r²SCAN's binding at each unlike place that it relaxed, with the charge −1 there and in the perfect crystal.", "columns": ["x from the core's middle (Å)", "y", "the clean site's volume (% over the crystal's)", "nearest atoms", "binding (eV)"], "rows": [[-0.4, -1.8, 9.2, "4 C at 2.01–2.05 Å", 0.59], [-0.2, -1.8, 7.7, "4 C at 1.97–2.11 Å", 0.42], [-3.2, -1.9, 4.9, "4 C at 2.00–2.04 Å", 0.39], [6.9, -7.0, 0.2, "4 C at 1.97–1.98 Å", -0.01, "between the dislocations"], [0.0, 0.8, 11.7, "3 C + 1 Si at 1.95–2.41 Å", -0.1], [-0.6, 0.8, 10.9, "3 C + 1 Si at 1.94–2.40 Å", -0.2], [-1.2, 3.2, -5.2, "4 C at 1.94–1.96 Å", -0.29], [2.2, 0.8, 13.9, "3 C + 1 Si at 1.94–2.39 Å", -0.4]]}, "structures_in_r²SCAN": {"about": "Of the main states. Atoms are given in Å from the guest, with z along the line, and at the core y normal to {111}. The crystal's nearest neighbours are 1.89 Å apart. A Löwdin charge depends on its basis, and suits only a comparison of the two places.", "clean_core": {"period_ang": 6.16, "in_6.16_ang_of_line": {"rings_of_3_4_5_or_7_atoms": {"5": 4, "7": 8}, "atoms_without_their_four_usual_neighbours": {"Si bonded to 3 C and 1 Si": 4}}, "shortest_and_longest_bonds_ang": {"Si–C": [1.84, 2.04], "Si–Si": [2.34, 2.34]}, "least_and_greatest_bond_angle_deg": [94, 134]}, "at_the_core": {"ang_from_the_core's_middle": 0.8, "side": "the extra half-plane's (compressed)", "clean_site's_Voronoi_volume_percent_over_the_crystal's": 11.7, "clean_site's_neighbours": {"C": 3, "Si": 1}, "electron's_potential_energy_at_the_clean_site_over_the_far_atoms'_eV": 0.21, "nearest_atoms": "3 C at 1.90–1.93 Å", "ang_off_its_site": 0.46, "host_atoms_that_moved_over_0.3_bonds": 0, "Lowdin_charge_e": 0.84, "moment_added_to_the_cell_muB": 0.0, "charge_correction_eV": 0.09, "atoms": ["Al 0.00 0.00 0.00", "C -0.05 1.90 0.04", "C 0.65 -0.84 1.60", "C -0.44 -0.79 -1.70", "Si -2.37 -0.10 -1.46", "Si -0.35 0.02 2.86", "Si 2.36 -0.14 1.65", "Si 1.70 2.44 0.08", "Si 2.58 0.00 -1.48", "Si -0.87 2.46 -1.51", "Si -2.45 0.03 1.76", "Si -0.10 -2.65 -1.53", "Si 0.14 -2.63 1.60", "Si -0.90 2.50 1.58", "C -3.07 -0.74 0.14", "C 3.13 -0.78 0.06", "C 0.94 -3.25 0.00"]}, "in_the_perfect_crystal": {"nearest_atoms": "4 C at 1.97–1.98 Å", "ang_off_its_site": 0.0, "host_atoms_that_moved_over_0.3_bonds": 0, "Lowdin_charge_e": 0.82, "moment_added_to_the_cell_muB": 0.0, "charge_correction_eV": 0.1, "atoms": ["Al 0.00 0.00 0.00", "C 0.93 -0.66 1.61", "C 0.93 -0.66 -1.61", "C 0.00 1.98 0.00", "C -1.86 -0.66 0.00", "Si 0.01 -0.01 3.08", "Si 0.01 -0.01 -3.08", "Si -1.79 -2.50 0.00", "Si 1.76 2.52 0.00", "Si -0.88 2.52 1.53", "Si -2.67 -0.01 1.53", "Si 0.90 -2.50 -1.55", "Si 2.66 -0.01 -1.55", "Si -2.67 -0.01 -1.53", "Si 0.90 -2.50 1.55", "Si -0.88 2.52 -1.53", "Si 2.66 -0.01 1.55"]}}, "run_times": ["r²SCAN relaxation of the host alone in the dipole's cell, with a search for lower electronic states, in our DFT code (576 atoms): 19 s on one H100.", "a search of a defect's sites and shapes, with the learned potential PET-MAD, 2 runs (576 atoms): 168 to 271 s each on 16 vCPUs (AMD EPYC, Intel Xeon).", "r²SCAN relaxation of the defect in the dipole's cell, with a search for lower electronic states, in our DFT code, 24 runs (576 atoms): 18 to 62 s each on one H100.", "relaxations with a learned potential, and not DFT, 8 runs (576 atoms): 5 to 10 s each on one shared H100.", "r²SCAN relaxation of the host after the guest has left, in the dipole's cell, with a search for lower electronic states, in our DFT code (576 atoms): 21 s on one H100.", "HSE06 single point of the defect in the dipole's cell, with a search for lower electronic states, in our DFT code, 4 runs (576 atoms): 29 to 33 s each on one H100.", "HSE06 single point of the host alone in the dipole's cell, with a search for lower electronic states, in our DFT code (576 atoms): 29 s on one H100.", "r²SCAN relaxation of carriers that the clean core traps, in the dipole's cell, with a search for lower electronic states, in our DFT code, 2 runs (576 atoms): 20 to 21 s each on one H100.", "HSE06 single point of carriers that the clean core traps, in the dipole's cell, with a search for lower electronic states, in our DFT code (576 atoms): 29 s on one H100.", "dielectric-dependent r²SCAN hybrid single point of the defect in the dipole's cell, with a search for lower electronic states, in our DFT code (576 atoms): 39 s on one H100.", "dielectric-dependent r²SCAN hybrid single point of the host alone in the dipole's cell, with a search for lower electronic states, in our DFT code (576 atoms): 43 s on one H100.", "r²SCAN relaxation of the host alone in the perfect supercell, with a search for lower electronic states, in our DFT code (576 atoms): 245 s on 16 vCPUs (AMD EPYC).", "r²SCAN relaxation of the defect in the perfect supercell, with a search for lower electronic states, in our DFT code, 3 runs (576 atoms): 292 to 1,151 s each on 16 vCPUs (AMD EPYC).", "HSE06 single point of the defect in the perfect supercell, with a search for lower electronic states, in our DFT code (576 atoms): 38 s on one H200.", "HSE06 single point of the host alone in the perfect supercell, with a search for lower electronic states, in our DFT code (576 atoms): 29 s on one H200.", "dielectric-dependent r²SCAN hybrid single point of the defect in the perfect supercell, with a search for lower electronic states, in our DFT code (576 atoms): 40 s on one H100.", "dielectric-dependent r²SCAN hybrid single point of the host alone in the perfect supercell, with a search for lower electronic states, in our DFT code (576 atoms): 36 s on one H200."]}